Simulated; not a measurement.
{"formula": "Zr5Pb3Si", "space_group": "P6_3/mcm", "property": "phonon spectrum", "method": {"name": "harmonic phonons by finite displacements in r²SCAN", "program": "The DFT code for the forces and phonopy 4.13 for the interpolation, with our own scripts for the force constants and sums", "known_error": "In our tests on crystals that r²SCAN makes metals without moments, the entropy at 298 K was typically 2% from the measured one and at worst 13% too low (13 crystals), the highest optical frequency at Γ, without any longitudinal shift, typically 4% and at worst 14% (14), and the zone's boundary wasn't tested."}, "notes": ["The force constants are from frozen waves at 4 distinct wavevectors, on a superlattice that is at least 11 Å across.", "The electrons are smeared by 0.15 eV, which weakens any anomaly that comes from the Fermi surface.", "The sums over the modes are given whether or not the crystal survives to each temperature, and leave out anharmonicity, thermal expansion and the electrons' part.", "The k-points can move a metal's low modes far: in our tests a denser mesh raised one by half in one metal, and made a large imaginary one real in another.", "An instability that the Fermi surface causes between the calculated wavevectors could be missed, as could a weak one to a uniform strain.", "The Debye temperature is that of a Debye spectrum with the same mean frequency, and can lie far from the usual one, which rests on the sound waves.", "The dispersion's lines are in the reciprocal axes of the conventional cell, and run from Γ up to the wave that doubles the primitive cell. A point with * is interpolated, which is least sure for the lowest branches, and can make a real mode imaginary.", "The vibrations are calculated without spin–orbit coupling, which can shift them with such heavy atoms."], "structure": {"cell": {"a": 8.78, "c": 5.939}, "sites": [["Zr", "4d", "1/3", "2/3", 0], ["Zr", "6g", 0.2543, 0, 0.25], ["Pb", "6g", 0.6054, 0, 0.25], ["Si", "2b", 0, 0, 0]], "relaxed_in": "r²SCAN", "starting_structure": "a calculated one from the Materials Project"}, "values": {"has_imaginary_modes": false, "highest_frequency_cm-1": 362, "optical_frequencies_at_gamma_cm-1": [57, 66, 66, 76, 76, 78, 78, 82, 82, 82, 95, 95, 102, 104, 104, 115, 120, 120, 124, 127, 128, 128, 134, 145, 145, 156, 156, 158, 160, 160, 160, 160, 165, 165, 168, 168, 173, 173, 174, 174, 177, 177, 178, 230, 232, 310, 334, 342, 342, 362, 362], "frequencies_at_zone_boundary_cm-1": {"M": [42, 51, 52, 54, 66, 69, 70, 71, 74, 75, 80, 82, 83, 89, 90, 98, 104, 108, 113, 115, 125, 126, 129, 129, 129, 129, 142, 144, 148, 150, 152, 156, 157, 159, 160, 161, 162, 162, 169, 173, 175, 177, 178, 179, 179, 181, 232, 232, 311, 330, 340, 343, 359, 362], "L": [59, 59, 68, 68, 73, 73, 74, 74, 80, 80, 83, 83, 83, 83, 96, 96, 98, 98, 111, 111, 117, 117, 120, 120, 149, 149, 151, 151, 152, 152, 155, 155, 162, 162, 162, 162, 168, 168, 168, 168, 173, 173, 176, 176, 184, 184, 186, 186, 316, 316, 348, 348, 350, 350], "A": [67, 67, 67, 67, 71, 71, 78, 78, 78, 78, 82, 82, 88, 88, 96, 96, 96, 96, 106, 106, 117, 117, 117, 117, 142, 142, 142, 142, 153, 153, 161, 161, 161, 161, 168, 168, 170, 170, 170, 170, 176, 176, 176, 176, 177, 177, 187, 187, 317, 317, 349, 349, 349, 349]}, "dispersion_cm-1": {"(ζ, 0, 0)": {"ζ = 0": [0, 0, 0, 57, 66, 66, 76, 76, 78, 78, 82, 82, 82, 95, 95, 102, 104, 104, 115, 120, 120, 124, 127, 128, 128, 134, 145, 145, 156, 156, 158, 160, 160, 160, 160, 165, 165, 168, 168, 173, 173, 174, 174, 177, 177, 178, 230, 232, 310, 334, 342, 342, 362, 362], "ζ = 1/4*": [28, 29, 49, 52, 63, 68, 71, 72, 73, 78, 79, 84, 89, 91, 92, 98, 106, 108, 112, 115, 124, 127, 128, 129, 129, 131, 144, 145, 149, 155, 156, 156, 158, 159, 160, 164, 164, 165, 170, 174, 174, 176, 176, 177, 178, 179, 231, 232, 310, 332, 341, 343, 360, 362], "ζ = 1/2": [42, 51, 52, 54, 66, 69, 70, 71, 74, 75, 80, 82, 83, 89, 90, 98, 104, 108, 113, 115, 125, 126, 129, 129, 129, 129, 142, 144, 148, 150, 152, 156, 157, 159, 160, 161, 162, 162, 169, 173, 175, 177, 178, 179, 179, 181, 232, 232, 311, 330, 340, 343, 359, 362]}, "(ζ, ζ, 0)": {"ζ = 0": [0, 0, 0, 57, 66, 66, 76, 76, 78, 78, 82, 82, 82, 95, 95, 102, 104, 104, 115, 120, 120, 124, 127, 128, 128, 134, 145, 145, 156, 156, 158, 160, 160, 160, 160, 165, 165, 168, 168, 173, 173, 174, 174, 177, 177, 178, 230, 232, 310, 334, 342, 342, 362, 362], "ζ = 1/3*": [46, 56, 56, 62, 66, 66, 66, 68, 68, 70, 82, 82, 90, 90, 91, 98, 106, 106, 113, 115, 124, 124, 127, 127, 129, 129, 143, 143, 149, 153, 153, 156, 156, 156, 156, 158, 160, 169, 169, 174, 174, 176, 178, 178, 179, 182, 233, 233, 311, 329, 342, 342, 360, 360], "ζ = 1/2": [42, 51, 52, 54, 66, 69, 70, 71, 74, 75, 80, 82, 83, 89, 90, 98, 104, 108, 113, 115, 125, 126, 129, 129, 129, 129, 142, 144, 148, 150, 152, 156, 157, 159, 160, 161, 162, 162, 169, 173, 175, 177, 178, 179, 179, 181, 232, 232, 311, 330, 340, 343, 359, 362]}, "(0, 0, ζ)": {"ζ = 0": [0, 0, 0, 57, 66, 66, 76, 76, 78, 78, 82, 82, 82, 95, 95, 102, 104, 104, 115, 120, 120, 124, 127, 128, 128, 134, 145, 145, 156, 156, 158, 160, 160, 160, 160, 165, 165, 168, 168, 173, 173, 174, 174, 177, 177, 178, 230, 232, 310, 334, 342, 342, 362, 362], "ζ = 1/4*": [38, 38, 57, 64, 72, 72, 75, 75, 78, 78, 81, 88, 88, 88, 88, 95, 101, 101, 102, 121, 121, 122, 122, 122, 139, 139, 139, 143, 154, 154, 157, 159, 160, 160, 162, 162, 165, 170, 170, 172, 172, 173, 173, 178, 178, 178, 215, 218, 310, 328, 343, 343, 358, 358], "ζ = 1/2": [67, 67, 67, 67, 71, 71, 78, 78, 78, 78, 82, 82, 88, 88, 96, 96, 96, 96, 106, 106, 117, 117, 117, 117, 142, 142, 142, 142, 153, 153, 161, 161, 161, 161, 168, 168, 170, 170, 170, 170, 176, 176, 176, 176, 177, 177, 187, 187, 317, 317, 349, 349, 349, 349]}}, "density_of_states": {"bin_width_cm-1": 20, "percent_of_modes": [0, 1, 4, 14, 12, 8, 8, 17, 21, 2, 1, 2, 0, 0, 0, 2, 1, 7, 1]}, "mean_frequency_cm-1": 150, "mean_frequency_by_element_cm-1": {"Zr": 151, "Pb": 98, "Si": 306}, "debye_temperature_of_the_mean_frequency_K": 289, "widest_gap_cm-1": 77, "branch_groups": [{"branches": 48, "range_cm-1": [0, 233], "kinetic_energy_percent": {"Zr": 61, "Pb": 37}}, {"branches": 6, "range_cm-1": [310, 362], "kinetic_energy_percent": {"Si": 85, "Zr": 15}}], "zero_point_energy_meV_per_atom": 28.0, "vibrational_free_energy_meV_per_atom": {"50 K": 27, "100 K": 23, "200 K": 1, "298 K": -32, "600 K": -177, "1000 K": -428}, "vibrational_entropy_J_per_K_mol_atoms": {"50 K": 4.5, "100 K": 13.7, "200 K": 27.6, "298 K": 36.8, "600 K": 53.7, "1000 K": 66.3}, "isochoric_heat_capacity_J_per_K_mol_atoms": {"50 K": 9.0, "100 K": 17.2, "200 K": 22.3, "298 K": 23.6, "600 K": 24.6, "1000 K": 24.8}, "isochoric_specific_heat_at_298_K_J_per_g_K": 0.192, "mean_on_site_force_constant_N_per_m": {"Zr": 136, "Pb": 134, "Si": 166}, "rms_displacement_along_one_axis_at_298_K_Å": {"Zr": 0.076, "Pb": 0.074, "Si": 0.085}, "rms_displacement_along_one_axis_at_0_K_Å": {"Zr": 0.038, "Pb": 0.031, "Si": 0.049}, "rms_displacement_by_axis_at_298_K_Å": {"Zr": {"c": 0.075, "perpendicular to c": 0.076}, "Pb": {"c": 0.079, "perpendicular to c": 0.071}, "Si": {"c": 0.103, "perpendicular to c": 0.074}}}, "ground_state": {"method": "r²SCAN", "program": "dft", "energy_above_hull_meV_per_atom": 0, "magnetic_order": "none"}, "notes_on_the_results": {"notes": ["The zone's boundary is listed only where a wave doubles the cell. The softest mode there has 49% of its kinetic energy on Pb and 43% on Zr, and moves the atoms mostly perpendicular to c."]}, "run_times": {"this_property": ["r²SCAN single point, 30 runs: from 19 s (18 atoms, 360 k-points) to 6.8 min (36 atoms, 180 k-points) on 16 vCPUs, summing to 1.8 h.", "phonopy, phonon spectrum and thermal properties from given force constants (18 atoms): 2 s on 4 vCPUs (AMD EPYC).", "phonopy, phonon density of states from given force constants (18 atoms): 2 s on 4 vCPUs (AMD EPYC).", "phonopy, phonon dispersion from given force constants (18 atoms): 2 s on 4 vCPUs (AMD EPYC).", "Together these used 29 vCPU-hours."]}}